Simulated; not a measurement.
{"formula": "CaRh12B6", "space_group": "R-3m", "property": "Bader charges", "method": {"name": "r²SCAN, with Bader's analysis of the density", "program": "our DFT code", "known_error": "In our tests on over 100 crystals, our DFT code's and VASP's mean charges of an element differed by 0.01 e in the median, and by about 0.3 e at most, in perchlorates, where our DFT code's match a calculation with all the electrons."}, "notes": ["Sites are numbered by element in the order of the structure's list, and are given only where an element's atoms differ by 0.05 e or more.", "A Bader charge is not an oxidation state: in a salt it's usually smaller, and in an alloy it also counts how the atoms share the space.", "Our own script averages the atoms' charges, and gives any maximum of the density on a bond between two like atoms of a non-metal or metalloid to those atoms.", "Electrons between the atoms, as in an electride, count as an atom's unless the density has a maximum there."], "structure": {"cell": {"a": 10.144, "c": 8.013}, "sites": [["Ca", "3a", 0, 0, 0], ["Rh", "18g", 0.3663, 0, 0.5], ["Rh", "18h", 0.0886, 0.9114, 0.3634], ["B", "18h", 0.1459, 0.8541, 0.6204]], "relaxed_in": "r²SCAN", "starting_structure": "a calculated one from the Alexandria database"}, "values": {"mean_charges_e": {"Ca": 1.5, "Rh": -0.14, "B": 0.04}, "charges_of_unlike_sites_e": {"Rh1": -0.19, "Rh2": -0.09}, "mean_basin_volumes_Å3": {"Ca": 14.0, "Rh": 14.9, "B": 7.5}}, "ground_state": {"method": "r²SCAN", "program": "our DFT code", "energy_above_hull_meV_per_atom": 40, "magnetic_order": "none"}, "run_times": {"this_property": ["Our DFT code, r²SCAN single point with Bader charges (19 atoms, 448 k-points): 14 s on 16 vCPUs (AMD EPYC)."]}}